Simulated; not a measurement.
{"formula": "KZnF3", "space_group": "Pm-3m", "property": "effective masses", "method": {"name": "r²SCAN without spin–orbit coupling or phonons, as the bare bands' conductivity masses, averaged over each edge's carriers at 300 K", "program": "The DFT code and BoltzTraP2 26.3.1", "known_error": "In our tests against HSE06 with spin–orbit coupling, r²SCAN's mean masses were 8% off for the electrons of 12 semiconductors and 13% off for the holes of nine, which were mostly too light."}, "notes": ["The distance to the next band is the least at one k-point, among the states within 0.1 eV of the edge.", "The remaining notes are on the crystal's structure and ground state.", "The gap of a halide in r²SCAN is typically 25 to 35% too narrow, by our tests."], "values": {"electron_mass_mₑ": 0.47, "electron_density_of_states_mass_mₑ": 0.46, "effective_density_of_conduction_states_at_300_K_per_cm3": 7.9e+18, "conduction_bottom_at": "Γ", "distance_to_the_next_conduction_band_eV": 4.64, "hole_mass_mₑ": 1.3, "hole_density_of_states_mass_mₑ": 8.2, "effective_density_of_valence_states_at_300_K_per_cm3": 5.9e+20, "valence_top_at": "R", "distance_to_the_next_valence_band_eV": 0.0}, "structure": {"cell": {"a": 4.046}, "sites": [["K", "1a", 0, 0, 0], ["Zn", "1b", 0.5, 0.5, 0.5], ["F", "3c", 0, 0.5, 0.5]], "relaxed_in": "r²SCAN", "starting_structure": "a calculated one from the Open Quantum Materials Database"}, "ground_state": {"method": "r²SCAN", "program": "dft", "energy_above_hull_meV_per_atom": 0, "magnetic_order": "none"}, "notes_on_the_results": {"notes": ["Two bands meet at the valence top, to within 5 meV.", "The remaining notes are on the crystal's structure and ground state.", "The crystal's relaxation began in space group I4/mcm with 10 atoms in the primitive cell, and ended within 0.03 Å of the higher symmetry of space group Pm-3m."]}, "run_times": {"this_property": ["r²SCAN single point with band energies, 7 runs (5 atoms, 128 k-points): from 5 s (bands at 41 k-points) to 14 s (bands at 320 k-points) on 4 vCPUs (Intel Xeon), summing to 55 s.", "BoltzTraP2, band interpolation and Boltzmann transport (5 atoms, 3 bands, 385 irreducible k-points): 27 s on 4 vCPUs (AMD EPYC).", "Together these used 5.5 vCPU-minutes."]}}